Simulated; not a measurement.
{"material": "amorphous Si₄₀Ge₂₈W₂₄Ti₈ oxide", "family": "optical oxide films and glasses", "design": {"base": "Si", "second": "Ge", "second_percent": 28, "third": "Ti", "third_percent": 8, "fourth": "W", "fourth_percent": 24}, "nominal_atomic_percent": {"Ge": 8.64, "O": 69.14, "Si": 12.35, "Ti": 2.47, "W": 7.41}, "method": "The learned potential PET-MAD-S 1.6 cooled 6 melts of about 101 atoms (starting temperature 3700 to 4200 K) at 81 to 92 K/ps, with its pressure corrected to DFT's, to 45% of their starting temperature, and then to 300 K in a few ps. r²SCAN+rVV10 then relaxed each glass's atoms and volume at 0 K. Springs kept the hot anions from pairing. So fast a quench leaves more disorder than a real glass has, and the composition may really crystallise or unmix. VASP then calculated the cells in r²SCAN+rVV10 at one k-point, without spin. A cell counts as relaxed if no force is over 0.15 eV/Å. A learned potential proposes how the ions follow a strain or a field, and directions in which it slides are pinned. That can leave one cell's modulus a fifth too high. The moduli are Voigt's averages, an upper bound. Neighbours are counted within 1.32 times the cation's usual distance to its three nearest anions, and their means are over the cations. The mean bond length averages each kind of bond's median. The formation energy is from the elements' crystals and molecules, whose runs had their own cutoff and k-meshes, with no correction. The electrons' responses are plain r²SCAN's. The spectrum is of independent electrons on a finer mesh, with the empty bands raised by HSE06's shift. Tauc's line is fitted where α is 30,000 to 200,000 per cm, and no gap is given where it ends well below the cells' lowest transitions. The index is at 633 nm, from ε∞ in a finite field, with that spectrum's dispersion.", "check_against_measurements": {"summary": "Against measurements on dense films and bulk glasses of oxides and oxynitrides, this method's mean error, and its root-mean-square error in a change, were: density 1% low and 5% (45 cases); Young's modulus 18% low and 21% (29 cases); index 1% high and 3% (34 cases); dielectric constant κ 3% low and 37% (76 cases); Tauc gap 13% low and 23% (31 cases, and 1 with no value). Over amorphous materials of all sorts, they were 1% high and 2% for 50 bond lengths, and 1% high and 13% for 53 coordination numbers. No formation energy or thermal conductivity was compared.", "properties": {"density": {"bar": "met", "least_change_taken_as_resolved": "12%"}, "Young's modulus": {"bar": "missed, with an error in a change of 21% (23% among films), against a bar of 11% and 64% for predicting no change", "least_change_taken_as_resolved": "26%"}, "refractive index": {"bar": "missed, with an error in a change of 4.1% among films, against a bar of 3.5% and 19% for predicting no change", "least_change_taken_as_resolved": "7%"}, "dielectric constant κ": {"bar": "missed, with an error in a change of 37% (45% among films), against a bar of 15% and 90% for predicting no change", "least_change_taken_as_resolved": "57%"}, "Tauc gap": {"bar": "missed, with an error in a change of 23%, against a bar of 9% and 39% for predicting no change", "least_change_taken_as_resolved": "26%"}, "mean bond length": {"bar": "missed, with an error in a change of 2.7% among films, against a bar of 2% and 22% for predicting no change", "least_change_taken_as_resolved": "4%"}, "mean coordination number": {"bar": "missed, with an error in a change of 13% (15% among films), against a bar of 10% and 69% for predicting no change", "least_change_taken_as_resolved": "17%"}}}, "density_g_per_cm3": {"mean": 3.622, "standard_error": 0.061, "cells": 6}, "youngs_modulus_gpa": {"mean": 44.79, "standard_error": 3.271, "cells": 6}, "refractive_index": {"mean": 1.644, "standard_error": 0.023, "cells": 4}, "static_dielectric_constant": {"mean": 5.85, "standard_error": 0.413, "cells": 4}, "tauc_gap_ev": {"mean": 4.524, "standard_error": 0.085, "cells": 4}, "mean_coordination": {"mean": 4.38, "standard_error": 0.032, "cells": 6}, "mean_bond_length_angstrom": {"mean": 1.746, "standard_error": 0.003, "cells": 6}, "formation_energy_ev_per_atom": {"mean": -2.416, "standard_error": 0.003, "cells": 6}, "reuss_lower_bound_on_youngs_modulus_gpa": 39.979, "neighbours": {"Ge": {"O": {"number": 4.173, "median_distance_angstrom": 1.753}}, "O": {"Ge": {"number": 0.518, "median_distance_angstrom": 1.753}, "Si": {"number": 0.723, "median_distance_angstrom": 1.622}, "Ti": {"number": 0.179, "median_distance_angstrom": 1.867}, "W": {"number": 0.535, "median_distance_angstrom": 1.865}}, "Si": {"O": {"number": 4.04, "median_distance_angstrom": 1.622}}, "Ti": {"O": {"number": 5.0, "median_distance_angstrom": 1.867}}, "W": {"O": {"number": 4.978, "median_distance_angstrom": 1.865}}}, "spectrum": {"note": "Near and below the gap it includes the defect states that so fast a quench leaves.", "photon_energy_ev": [3.5, 4.0, 4.5, 5.0, 5.5, 6.0, 6.5, 7.0, 7.5], "epsilon_2": [0.0, 0.0, 0.017, 0.302, 0.979, 1.728, 1.965, 2.106, 2.141]}, "notes_on_the_results": {"remarks": ["HSE06's highest filled and lowest empty levels at Γ, which may be a defect's, lie 4.24, 4.38, 4.46, 4.33 eV apart in the cells. It puts the six levels on each side of the gap 1.15 eV further apart, on average, than r²SCAN does.", "Tauc's line is fitted to the cells' mean r²SCAN spectrum of independent electrons, raised by that much, where α is 30,000 to 200,000 cm⁻¹. α first reaches 10,000 cm⁻¹ at 4.80 eV and 100,000 cm⁻¹ at 5.45 eV.", "The cells' own indices are 1.622, 1.605, 1.707, 1.639, and those cells' mean density is 3.582 g/cm³."]}, "run_times": ["melt and quench on the learned potential PET-MAD-S 1.6 (with VASP's single points, to correct its pressure), 6 runs (100 to 104 atoms): 6,180 to 7,899 s each on 4 vCPUs (AMD EPYC).", "r²SCAN+rVV10 relaxation in VASP, 6 runs (100 to 104 atoms): 1,806 to 7,123 s each on 16 vCPUs (AMD EPYC).", "r²SCAN response to a field in VASP, 4 runs (100 to 104 atoms): 3,774 to 4,226 s each on 16 vCPUs (AMD EPYC).", "r²SCAN response to a field in VASP (again, by damped steps, as the Born charges had missed their sum rule), 3 runs (100 to 101 atoms): 2,995 to 5,984 s each on 16 vCPUs (AMD EPYC, Intel Xeon).", "r²SCAN+rVV10 force constants in VASP, 4 runs (100 to 104 atoms): 1,313 to 2,033 s each on 16 vCPUs (AMD EPYC, Intel Xeon).", "r²SCAN+rVV10 elastic constants in VASP, 6 runs (100 to 104 atoms): 2,608 to 3,882 s each on 16 vCPUs (AMD EPYC, Intel Xeon).", "HSE06 levels in VASP, 4 runs (100 to 104 atoms): 264 to 497 s each on 16 vCPUs (AMD EPYC, Intel Xeon).", "r²SCAN optical spectrum in VASP, 4 runs (100 to 104 atoms): 815 to 1,270 s each on 16 vCPUs (AMD EPYC, Intel Xeon)."]}